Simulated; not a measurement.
{"formula": "La2MgNi4Sb3", "space_group": "P-4m2", "property": "optical response and colour of a metal", "method": {"name": "r²SCAN", "program": "dft", "known_error": "In our tests on 21 metals, its reflectance near 633 nm missed the measured one by 4 percentage points in the median, but by 19 to 28 in copper, TiN and AuAl₂, and in an earlier test by 38 in VN."}, "notes": ["The spectrum is that of independent particles, without local fields or spin–orbit coupling. The free electrons' damping isn't calculated, but taken as 0.1 eV. The transitions between bands are smeared by 0.1 eV, and their lifetimes, which would smooth peaks and dips, are left out.", "A reflectance is a flat surface's at normal incidence, and the colour is that of its mirror reflection in daylight. They and ε are means over polarisations. The film is free-standing and has that mean ε, and the sunlight is AM1.5G. The sphere is far smaller than the wavelength, and a value for a range is a mean over photon energy. The dip is the lowest clear local minimum from 390 to 750 nm, and its place is only rough.", "r²SCAN misplaces the f levels of La, so the transitions from or to them are unreliable.", "The lowest plasmon is taken as the first energy at which ε₁ rises through zero with an ε₂ under 2, or under 5 if that zero is sharp. The strongest peak of energy loss can lie far higher. Over 8 eV ε₁ often grazes zero, so the plasmon can be many eV wide, and another zero could have counted. Its energy hasn't been tested against measurement."], "values": {"unscreened_plasma_energy_of_free_electrons_eV": 3.5, "least_unscreened_plasma_energy_over_polarisations_eV": 2.83, "polarisation_of_plasmon_and_onset": "across c", "lowest_plasmon_eV": 14.75, "interband_onset_eV": null, "reflectance_percent": {"450 nm": 39, "550 nm": 47, "633 nm": 45, "650 nm": 44}, "permittivity_at_633_nm": {"ε1": 4.5, "ε2": 15}, "dip_in_reflectance": {"wavelength_nm": 400, "reflectance_percent": 34}, "interband_ε2": {"0.5 eV": 60, "0.75 eV": 29, "1 eV": 21, "1.25 eV": 16, "1.5 eV": 13, "2 eV": 15, "3 eV": 8.3, "5 eV": 10}, "colour_CIELAB": {"L*": 74, "a*": -4, "b*": 7, "C*": 8}, "sunlight_absorbed_by_an_opaque_piece_percent": 50, "daylight_through_a_10_nm_film_percent": 31, "width_of_hyperbolic_range_eV": 0.0, "absorption_of_a_small_sphere_in_water_um2_per_um3": {"400 to 700 nm": 19, "700 to 1350 nm": 8.5}, "mean_interband_ε2_from_800_to_2500_nm": 24}, "structure": {"cell": {"a": 4.38, "c": 10.326}, "sites": [["La", "2g", 0, 0.5, 0.2628], ["Mg", "1a", 0, 0, 0], ["Ni", "1c", 0.5, 0.5, 0.5], ["Ni", "1d", 0, 0, 0.5], ["Ni", "2g", 0, 0.5, 0.8691], ["Sb", "1b", 0.5, 0.5, 0], ["Sb", "2g", 0, 0.5, 0.6273]], "relaxed_in": "r²SCAN", "starting_structure": "a calculated one from the Alexandria database"}, "ground_state": {"method": "r²SCAN", "program": "dft", "energy_above_hull_meV_per_atom": 45, "magnetic_order": "none"}, "notes_on_the_results": {"notes": ["The free electrons' plasma energy is 3.50 eV (3.8 across c and 2.8 along c). The plasmon is given for light polarised across c, where the crystal conducts best. That polarisation's ε₁ first rises through zero at 1.27 eV, but with an ε₂ of 14 that is too damped to count as a plasmon. The lowest zero that is sharp, or has little loss, is the plasmon at 14.75 eV.", "Up to 8 eV, the mean ε₂ of the transitions between bands has local peaks of 11 at 3.9 eV and 11 at 5.4 eV. For light polarised across c, the ε₂ of the transitions between bands is already over 1 at 0.3 eV, the lowest energy that is looked at, so no onset is given. A clear window, in which it stays under 1 just above the plasmon, is looked for only where the plasmon lies under 5 eV.", "The absorption of a small sphere of it in water has no strong, clear peak between 0.5 and 5 eV, but rises to 40 μm² per μm³ by 5 eV. The sphere's plasmon needs ε₁ near −3.5 and a small ε₂.", "From 1.27 eV to 1.65 eV, ε₁ is negative for one polarisation and positive for another, and that is the widest of several such stretches. But to count as hyperbolic it has to be larger in size than ε₂ in both, and no such range is 0.05 eV wide. Within that stretch it comes nearest at 1.48 eV, where ε is 4.9 + 14i across c and −4.6 + 12i along c."]}, "run_times": {"this_property": ["r²SCAN single point with independent-particle optics (10 atoms, 294 k-points, 147-point k-mesh for the optics, 179 bands, k·p interpolation between the k-points): 2.2 min on 4 vCPUs (AMD EPYC)."]}}